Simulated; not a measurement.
{"formula": "C6H10N8S2", "space_group": "C2/c", "property": "relaxed structure and formation energy", "method": {"name": "r²SCAN+rVV10", "program": "dft", "known_error": "On molecular and organic crystals with hydrogen in our tests, none with a Hubbard U, it put 14 formation energies 0.1 eV per atom below their measured enthalpies, and made volumes 5% too small, on average. Its competing phases and elements may have used any of our builds. Put on one zero, their energies agreed within 0.13 meV per atom in nine of ten, but about one magnetic run in fifty ended in another state."}, "notes": ["The hull is built from a list of measured and predicted phases of these elements, in the same method. Most of those were relaxed by a learned potential and then loosely by DFT, which in a few left the potential's cell as it was.", "The formation energy leaves out zero-point energy, which matters with so much hydrogen.", "The cohesive energy is relative to free atoms, and not to free molecules.", "An organic compound can lie far above the hull and still keep, since its bonds change only over high barriers.", "The groups are judged by their atoms' distances, and leave out bonds to metals.", "A label such as C1 counts that element's sites, in the structure's order.", "The formation energy is relative to graphite, H₂ molecules, N₂ molecules and orthorhombic S₈.", "Another structure of this formula may hold other molecules, as an isomer does, and then isn't a form of the same compound.", "In a crystal of molecules, the gap in r²SCAN+rVV10 was typically 35 to 45% narrower than by G₀W₀ in our tests."], "structure": {"cell": {"a": 8.391, "b": 13.646, "c": 9.202, "beta": 91.56}, "sites": [["C", "8f", 0.0112, 0.1392, 0.0168], ["C", "8f", 0.0685, 0.4616, 0.1977], ["C", "8f", 0.2047, 0.1563, 0.6788], ["H", "8f", 0.061, 0.0906, 0.4176], ["H", "8f", 0.0665, 0.4725, 0.6308], ["H", "8f", 0.0686, 0.3969, 0.1284], ["H", "8f", 0.0713, 0.1929, 0.0864], ["H", "8f", 0.0984, 0.0968, 0.9576], ["N", "8f", 0.0921, 0.2899, 0.5961], ["N", "8f", 0.0927, 0.1914, 0.5848], ["N", "8f", 0.1996, 0.3122, 0.6933], ["N", "8f", 0.2276, 0.2686, 0.2521], ["S", "8f", 0.2409, 0.0323, 0.7023]], "relaxed_in": "r²SCAN+rVV10", "before_relaxation": {"source": "a measured one from the Crystallography Open Database", "space_group": "P-1", "cell": {"a": 7.59, "b": 7.996, "c": 10.398, "alpha": 95.21, "beta": 92.92, "gamma": 115.11}, "sites": [["C", "2i", 0.1006, 0.0022, 0.2748], ["C", "2i", 0.1213, 0.1503, 0.1906], ["C", "2i", 0.2779, 0.6957, 0.5046], ["C", "2i", 0.2987, 0.6146, 0.9834], ["C", "2i", 0.3378, 0.8691, 0.1618], ["C", "2i", 0.3392, 0.4955, 0.3249], ["H", "2i", 0.0186, 0.0305, 0.6829], ["H", "2i", 0.0224, 0.0975, 0.1169], ["H", "2i", 0.1791, 0.6151, 0.9489], ["H", "2i", 0.1958, 0.7344, 0.454], ["H", "2i", 0.1981, 0.5929, 0.5482], ["H", "2i", 0.2096, 0.0507, 0.3418], ["H", "2i", 0.2485, 0.1952, 0.1576], ["H", "2i", 0.2693, 0.5055, 0.026], ["H", "2i", 0.3631, 0.7973, 0.5675], ["H", "2i", 0.3772, 0.6141, 0.914], ["N", "2i", 0.3499, 0.3548, 0.6578], ["N", "2i", 0.35, 0.9867, 0.825], ["N", "2i", 0.3945, 0.6385, 0.4194], ["N", "2i", 0.3979, 0.1278, 0.9143], ["N", "2i", 0.4054, 0.7801, 0.0763], ["N", "2i", 0.4091, 0.2679, 0.5712], ["N", "2i", 0.4887, 0.015, 0.2245], ["N", "2i", 0.4956, 0.4965, 0.2756], ["S", "2i", 0.0935, 0.7948, 0.1833], ["S", "2i", 0.0958, 0.3439, 0.2784]]}}, "values": {"formation_energy_eV_per_atom": 0.074, "energy_above_hull_meV_per_atom": 294, "cohesive_energy_eV_per_atom": 4.32, "band_gap_eV": 4.03, "gap_is_direct": false, "least_direct_gap_eV": 4.12, "density_g_per_cm3": 1.63, "volume_Å3_per_atom": 10.13, "magnetic_order": "none", "covalent_groups_of_non_metals_per_formula_unit": {"C6H10N8S2": 1}, "dimensions_of_bonding": 0, "is_polar": false, "nearest_neighbours_Å": {"C–H": 1.09, "N–N": 1.29, "C–N": 1.33, "C–S": 1.73}, "neighbours": {"C1": "3 H at 1.09 Å and 1 N at 1.45 Å", "C2": "2 H at 1.09 Å (110° apart), 1 C at 1.52 Å and 1 S at 1.82 Å (C–C–S 110°)", "C3": "2 N at 1.33 and 1.35 Å (108° apart) and 1 S at 1.73 Å", "H1, H2, H3, H4 and H5": "1 C at 1.09 Å", "N1 and N3": "2 N at 1.29 to 1.35 Å (107 to 112° apart)", "N2": "2 C at 1.35 and 1.45 Å and 1 N at 1.35 Å", "N4": "1 C at 1.33 Å and 1 N at 1.35 Å (C–N–N 106°)", "S": "2 C at 1.73 and 1.82 Å (100° apart)"}, "lowest_mixture_of_other_formulas": [{"formula": "C3H6N6", "space_group": "P2_1/c", "share_of_atoms": 0.654, "formation_energy_eV_per_atom": -0.23}, {"formula": "(NH4)2S5", "space_group": "P2_1/c", "share_of_atoms": 0.231, "formation_energy_eV_per_atom": -0.3, "structure_is_from": "the Materials Project"}, {"formula": "C", "share_of_atoms": 0.1}, {"formula": "N2", "space_group": "P4_2/mnm", "share_of_atoms": 0.015, "formation_energy_eV_per_atom": -0.047, "structure_is_from": "the Materials Project"}], "energy_above_that_mixture_meV_per_atom": 294}, "measured": ["The calculation began from the structure of COD 2230945 (Li et al., Acta Crystallographica E, 2011, doi:10.1107/S1600536811021957)."], "notes_on_the_results": {"notes": ["DFT reaches this structure both by itself and after a learned potential has taken the relaxation's first steps. No distortion of lower symmetry was looked for, except any that an order of spins or orbitals brings, so the crystal may be unstable against one.", "Its volume ends 7% smaller than in the measured structure from which it began. The calculation leaves out thermal and zero-point expansion.", "The crystal's relaxation began in space group P-1 with 52 atoms in the primitive cell, and ended within 0.03 Å of the higher symmetry of space group C2/c.", "The strongest bonds, judged by their lengths, form separate C₆H₁₀N₈S₂ groups, and the shortest contact between those is H–N at 2.24 Å. Between atoms other than H it is N–N at 3.13 Å.", "Another structure of this formula, a measured one (COD 2230945) in space group P-1, is level with the crystal, and has nearly the same volume.", "No moments survive from a start with parallel spins.", "The band gap is indirect, from a point near k = (0.5, 0, −0.44) to Γ. The least direct gap lies at a point near k = (0.41, 0.03, 0.46). Here k is in the reciprocal axes of the conventional cell."]}, "run_times": {"relaxation_and_ground_state": ["The learned potential PET-MAD, first guess at the structure, which DFT may not use (52 atoms): 51 s on 4 vCPUs (AMD EPYC).", "r²SCAN+rVV10 single point, 2 runs (52 atoms, 18 k-points, spin-polarised): 9 to 11 s each on 16 vCPUs (AMD EPYC).", "r²SCAN+rVV10 relaxation, 7 runs (52 atoms): from 6 s (18 k-points, 2 steps) to 43 s (18 k-points, 19 steps) on 16 vCPUs (AMD EPYC), summing to 2.3 min.", "r²SCAN+rVV10 single point with band energies, 3 runs (52 atoms, 3×3×3 k-mesh): from 11 s (bands at 15 k-points) to 38 s (bands at 107 k-points) on 16 vCPUs (AMD EPYC), summing to 61 s.", "Together these used 62 vCPU-minutes."]}}